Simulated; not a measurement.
{"formula": "Ta2Mn3Ni", "space_group": "R-3m", "property": "orbital make-up of the electronic states", "method": {"name": "r²SCAN, with Löwdin's projections of the states", "program": "our DFT code", "known_error": "In our tests on 61 crystals, our DFT code and VASP agreed within 0.05 eV on a centre and 1 point on a share nine times in ten, but another choice of orbitals often changes a share by 10 to 60% of itself, and typically moves a centre by 0.1 eV, or by 0.3 for an early metal's d and 0.7 for a metal's p."}, "notes": ["Our DFT code projects the states on free atoms' orbitals, made orthogonal by Löwdin's method, and our own script averages over energy, so counts and shares are approximate.", "A shell's centre is the mean energy of the middle 80% of its filled states, over all its element's atoms, and its marks are the means around their 10% and 90% points. Its count includes its share of the bonds, so a formally empty shell has one too.", "Energies are from the Fermi level, and states are counted down to −12 eV, or −17 for Ta 5d. A shell may have gaps between its marks, so its centre is a mean and needn't be a level. Weight in a distant band can pull a mark far out, and the centre too.", "Densities of states are of both spins, and are converged to about 5%, except beside narrow peaks and in dips. Those at the Fermi level are averaged over about 0.1 eV, so beside a steep edge they take in its tail.", "The rest of the states lies in shells that aren't named, such as most elements' outer s, or in no orbital, as between the atoms. Most metals' empty p shells aren't projected on, so their neighbours' counts and shares take in part of that weight.", "These states are calculated without spin–orbit coupling, which would split Ta 5d.", "The remaining notes are on the crystal's structure and ground state.", "r²SCAN can give a metal moments that are too large, or that the real one lacks, and can choose the wrong order."], "caution": "The crystal's structure or ground state is in some doubt; see the notes after the results.", "structure": {"cell": {"a": 4.931, "c": 11.923}, "sites": [["Ta", "6c", 0, 0, 0.3758], ["Mn", "9d", 0.5, 0, 0.5], ["Ni", "3a", 0, 0, 0]], "relaxed_in": "r²SCAN", "starting_structure": "a calculated one from the Alexandria database"}, "values": {"filled_shells": {"Ta 5d": {"electrons_per_atom": 4.2, "centre_eV": -2.25, "lower_mark_eV": -4.7, "upper_mark_eV": -0.4}, "Mn 3d": {"electrons_per_atom": 5.7, "centre_eV": -2.86, "lower_mark_eV": -4.6, "upper_mark_eV": -0.9}, "Ni 3d": {"electrons_per_atom": 8.8, "centre_eV": -2.44, "lower_mark_eV": -4.0, "upper_mark_eV": -0.9}}, "states_at_the_fermi_level_per_eV_per_atom": 0.88, "mean_states_per_eV_per_atom_in_ranges_from_the_fermi_level": {"−1.5 to 0 eV": 0.98, "−0.3 to 0 eV": 0.93, "0 to 0.3 eV": 0.93, "0 to 1.5 eV": 0.98}, "shares_at_the_fermi_level_percent": {"Ta 5d": 39, "Mn 3d": 38, "Ni 3d": 14, "the rest": 10}, "states_at_the_fermi_level_per_eV_per_atom_of_its_element": {"Ta 5d": 1.02, "Mn 3d": 0.66, "Ni 3d": 0.74}}, "ground_state": {"method": "r²SCAN", "program": "our DFT code", "energy_above_hull_meV_per_atom": 63, "magnetic_order": "antiferromagnetic"}, "notes_on_the_results": {"notes": ["Within 1.5 eV of the Fermi level the density of states, per eV and atom and averaged over about 0.1 eV, is highest (1.28) at +0.90 eV. Within 1.5 eV of the Fermi level it is lowest (0.79) at +0.65 eV.", "The remaining notes are on the crystal's structure and ground state.", "A non-collinear magnetic order, of which none was calculated, is likely to be lower.", "In its magnetic order, a distortion strains the crystal by up to 1.7%, which is averaged out in the structure that is given."]}, "run_times": {"this_property": ["Our DFT code, r²SCAN single point with density of states (12 atoms, 405 k-points, 2,304-point k-mesh for the density of states, spin-polarised): 1.9 min on 16 vCPUs (AMD EPYC)."]}}